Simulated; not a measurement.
{"formula": "Ba3MnS5", "space_group": "I4/mcm", "property": "Bader charges", "method": {"name": "r²SCAN+rVV10, with Bader's analysis of the density", "program": "our DFT code", "known_error": "In our tests on over 100 crystals, our DFT code's and VASP's mean charges of an element differed by 0.01 e in the median, and by about 0.3 e at most, in perchlorates, where our DFT code's match a calculation with all the electrons."}, "notes": ["Sites are numbered by element in the order of the structure's list, and are given only where an element's atoms differ by 0.05 e or more.", "A Bader charge is not an oxidation state: in a salt it's usually smaller, and in an alloy it also counts how the atoms share the space.", "Our own script averages the atoms' charges, and gives any maximum of the density on a bond between two like atoms of a non-metal or metalloid to those atoms.", "The remaining notes are on the crystal's structure and ground state.", "Without a U, the gap in r²SCAN+rVV10 of a compound with moments on an open d shell can be several times too narrow.", "r²SCAN+rVV10 can choose the wrong magnetic order, or give one to a crystal that really has none."], "structure": {"cell": {"a": 8.316, "c": 13.889}, "sites": [["Ba", "4a", 0, 0, 0.25], ["Ba", "8h", 0.1626, 0.6626, 0], ["Mn", "4b", 0, 0.5, 0.25], ["S", "4c", 0, 0, 0], ["S", "16l", 0.1412, 0.6412, 0.3505]], "relaxed_in": "r²SCAN+rVV10", "starting_structure": "a calculated one from the Open Quantum Materials Database"}, "values": {"mean_charges_e": {"Ba": 1.49, "Mn": 1.22, "S": -1.13}, "charges_of_unlike_sites_e": {"Ba1": 1.55, "Ba2": 1.45, "S1": -1.34, "S2": -1.08}, "mean_basin_volumes_Å3": {"Ba": 26.0, "Mn": 11.0, "S": 30.3}}, "ground_state": {"method": "r²SCAN+rVV10", "program": "our DFT code", "energy_above_hull_meV_per_atom": 51, "magnetic_order": "antiferromagnetic"}, "run_times": {"this_property": ["Our DFT code, r²SCAN+rVV10 single point with Bader charges (18 atoms, 75 k-points, spin-polarised): 28 s on 16 vCPUs (AMD EPYC)."]}}